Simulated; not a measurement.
{"formula": "V4Ru3Ir", "space_group": "Pmmm", "property": "Mössbauer parameters", "of": {"nucleus": "99Ru"}, "method": {"name": "r²SCAN", "program": "dft", "known_error": "In our tests its isomer shifts missed 11 measured ones by 0.06 mm/s on average, of a range of 1.9."}, "notes": ["The parameters are for atoms at rest. Velocities are for the γ ray of 89.4 keV. The coupling is eQVzz, for the excited level's tabulated quadrupole moment Q of +231 mb (Stone, IAEA, INDC(NDS)-0833, 2021). A site's number counts its element's sites in the structure's order.", "The hyperfine field rests on the calculated magnetic order, leaves out its orbital and dipolar parts, which can be as large, and isn't given as a value. In our tests on two oxides, with parallel spins, it was 0.9 and 2.9 times the measured one.", "The isomer shift is against Ru metal, from the density at the nucleus by a straight line that is fitted to the measured shifts of 11 sites. Four of those are complex ions, which we calculated in salts of our own choice. We haven't compared this nucleus's calculated couplings with measured ones.", "Spin–orbit coupling is left out, which can move the gradients at and beside Ir. In our tests it moved some heavy elements' by next to nothing, and Bi's in Bi₂Se₃ by over half.", "The gradients are those of the magnetic state, whose order, uneven filling of the orbitals or slight distortion can give a site a gradient or an asymmetry that the structure's symmetry forbids.", "Where the asymmetry is near 1, the signs and Vzz's axis say little.", "The remaining notes are on the crystal's structure and ground state.", "r²SCAN can give a metal moments that are too large, or that the real one lacks, and can choose the wrong order."], "structure": {"cell": {"a": 3.033, "b": 4.241, "c": 8.465}, "sites": [["V", "1a", 0, 0, 0], ["V", "1c", 0, 0, 0.5], ["V", "2r", 0, 0.5, 0.2461], ["Ru", "1f", 0.5, 0.5, 0], ["Ru", "2s", 0.5, 0, 0.251], ["Ir", "1h", 0.5, 0.5, 0.5]], "relaxed_in": "r²SCAN", "starting_structure": "a calculated one from the Alexandria database"}, "values": {"sites": {"Ru1": {"isomer_shift_mm_per_s": 0.07, "quadrupole_coupling_mm_per_s": 0.06, "Vzz_1e21_V_per_m2": 0.82, "asymmetry": 0.92, "Vzz_axis": "along a", "contact_hyperfine_field_T": null}, "Ru2": {"isomer_shift_mm_per_s": 0.03, "quadrupole_coupling_mm_per_s": -0.04, "Vzz_1e21_V_per_m2": -0.53, "asymmetry": 0.26, "Vzz_axis": "along a", "contact_hyperfine_field_T": null}}, "mean_isomer_shift_mm_per_s": 0.04}, "ground_state": {"method": "r²SCAN", "program": "dft", "energy_above_hull_meV_per_atom": 76, "magnetic_order": "ferromagnetic"}, "notes_on_the_results": {"notes": ["At Ru1 the calculation gives a contact hyperfine field of −5.4 T, counted as positive along the crystal's net spin moment.", "At Ru2 the calculation gives a contact hyperfine field of −5.4 T, counted as positive along the crystal's net spin moment.", "By Löwdin's projections, Ru1's d orbitals hold 7.36 electrons, and dxy + dx²−y² − (dxz + dyz)/2 − dz² is +0.01, with z along the axis of Vzz; Ru2's d orbitals hold 7.36 electrons, and dxy + dx²−y² − (dxz + dyz)/2 − dz² is −0.02, with z along the axis of Vzz. These counts move charge from anions to cations, so they compare only between sites with like neighbours, and to about 0.03 electron. A positive imbalance makes Vzz more positive, but uneven p orbitals, which aren't counted, often outweigh it."]}, "run_times": {"this_property": ["r²SCAN single point with electric field gradients, 2 runs (8 atoms, spin-polarised): 2.0 min (1,650 k-points) and 3.5 min (3,528 k-points) on 16 vCPUs (Intel Xeon).", "r²SCAN single point (8 atoms, 800 k-points, spin-polarised): 72 s on 16 vCPUs (Intel Xeon).", "Together these used 1.8 vCPU-hours."]}}